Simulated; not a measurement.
{"pair": "Cr–As", "atomic_numbers": [24, 33], "series": ["Short-range repulsion between Cr and another atom", "Short-range repulsion between As and another atom"], "about": "The energy of two neutral atoms as they're pushed together, over that of the separate atoms in the same method. It sets how an ion scatters and slows in plasma etching, sputtering and implantation. Each value is that of the lowest electronic state found with the nuclei at rest. A real collision can be too fast to stay in that state, and can eject electrons, and in a solid the neighbours change the last few eV.", "method": "All-electron calculations in PySCF, spin-unrestricted, with scalar relativity (spin-free X2C), Gaussian nuclei, density fitting and no spin–orbit coupling. The basis is Dyall's uncontracted all-electron triple-zeta one, to which we added even-tempered diffuse functions, and d and f functions in its gaps. It has no counterpoise correction. Of the functionals, r²SCAN is the main one, and only ωB97M-V has a term for dispersion.", "search": "At each distance r²SCAN searched the spins and the numbers of filled σ, π, δ and φ orbitals, in the like double-zeta basis, with real orbitals and the symmetry C2v. It moved one electron at a time, tried the neighbouring distances' configurations and orbitals, and tried opposite spins on the two atoms. The other methods ranked up to twelve of its configurations within 2 eV of its lowest, in that basis. Its own lowest few and each of theirs were then run in the triple-zeta basis, where each method gives its lowest. They all start from r²SCAN's orbitals, so they can miss a state that it puts higher or lacks, as where Hartree–Fock would part the two spins further, or slide into another of the same symmetry. No solution's stability was tested, so one may be a saddle point, and too high. For each free atom, up to eight within 2 eV were run in every method. A d-block atom was also run from every high-spin filling of its s and d orbitals, and of their hybrids. Under about 100 eV, Hartree–Fock then made a like search of its own for the pair, and gives the lower of its two results. MP2 and CCSD(T) weren't run on that search's states.", "correlated_methods": "CCSD(T) is unrestricted MP2 in the triple-zeta basis, plus the difference between CCSD(T) and MP2 in the double-zeta one, without its highest empty orbitals. For the pair it's the lowest over the configurations that are lowest in r²SCAN, ωB97M-V or MP2. A run with an amplitude over 0.6 has broken down, and isn't counted, for the pair or for an atom. CCSD(T) also needs the same Hartree–Fock determinant in both bases. So under 100 eV it isn't given where a jump in the difference between their MP2 correlation energies suggests otherwise, as at about 0.2% of points. MP2 and CCSD(T) correlate the outer 29 of the 57 electrons, and are given only at distances where a gap still lies between those and the rest. In MP2 tests of four heavy pairs that freeze shallow shells, that raised the repulsion by up to 4% at 20 to 110 eV, and by up to 16% at a few eV.", "formulas": "ZBL, Kr–C and Molière aren't calculations of this pair. They're the general screened Coulomb formulas that simulators of sputtering and implantation use, with the last two on Firsov's screening length, as in SDTrimSP's manual (Mutzke et al., report IPP 2019-02).", "numerical_checks": "A sample of 89 pairs was searched again, about twice as widely. Atoms with open d shells are the hardest to search, and there is one such atom in 39 of those pairs, and two in 14. Of the sample's 1845 distances, the second search was over 0.05 eV lower at 5 (at worst by 0.08 eV, for Mg–La at 2.2 Å, or 4% of its energy of 2.11 eV), and the first at 4 (at worst by 0.12 eV, for Br–Zr at 2 Å, or 7.1% of its energy of -1.67 eV). At 24 test geometries of 12 pairs, a much finer grid, exact integrals on the same density, and dropping fewer nearly dependent functions each moved r²SCAN's repulsion by at most 0.004 eV, and at most 0.7%.", "lab_check": "This sort of pair hasn't been checked against measurements, which we have only for pairs of noble gases. Pairs of noble gases missed our check against 26 curves of 14 pairs, which were fitted to the scattering of fast beams between 1954 and 1974, and mostly come from one review (Leonas, Sov. Phys. Usp. 15, 266 (1973)). At the middles of those curves, from 0.4 to 78 eV, r²SCAN's closest approach is off by a mean 5.4% (the mark was 5%, the signed mean is +3.7% and the worst 13%), CCSD(T)'s by 5.4% and the ZBL formula's by 9.7%. In its changes between pairs, of a mean 0.61 Å, r²SCAN is off by 21% (the mark was a third), with the right sign in 219 of the 222 over 0.1 Å.", "doubts": ["Some of these results are doubtful; see the notes after them."], "free_atoms_in_r²SCAN": {"Cr": {"spin": 6, "highest_filled_level_eV": -3.82}, "As": {"spin": 3, "highest_filled_level_eV": -6.31}}, "energies_eV": [{"distance_Å": 0.25, "r²SCAN": 8426.4, "LDA": 8406.7, "PBE0": 8422.4, "ωB97M-V": 8426.2, "Hartree–Fock": 8435.7, "ZBL": 8532.5, "Kr–C": 8532.9, "Molière": 8490.9}, {"distance_Å": 0.3, "r²SCAN": 5484.2, "LDA": 5467.2, "PBE0": 5480.6, "ωB97M-V": 5483.8, "Hartree–Fock": 5491.8, "ZBL": 5553.8, "Kr–C": 5605.4, "Molière": 5759.9}, {"distance_Å": 0.35, "r²SCAN": 3783.1, "LDA": 3768.6, "PBE0": 3780.2, "ωB97M-V": 3783.0, "Hartree–Fock": 3790.1, "ZBL": 3771.8, "Kr–C": 3833.4, "Molière": 4090.0}, {"distance_Å": 0.4, "r²SCAN": 2608.6, "LDA": 2597.3, "PBE0": 2606.4, "ωB97M-V": 2608.6, "Hartree–Fock": 2614.1, "MP2": 2609.8, "CCSD(T)": 2610.2, "ZBL": 2647.9, "Kr–C": 2703.0, "Molière": 2999.9}, {"distance_Å": 0.45, "r²SCAN": 1806.9, "LDA": 1798.0, "PBE0": 1805.3, "ωB97M-V": 1807.0, "Hartree–Fock": 1810.5, "MP2": 1806.8, "CCSD(T)": 1807.1, "ZBL": 1909.3, "Kr–C": 1953.1, "Molière": 2252.7}, {"distance_Å": 0.5, "r²SCAN": 1287.7, "LDA": 1280.4, "PBE0": 1286.6, "ωB97M-V": 1287.9, "Hartree–Fock": 1290.8, "MP2": 1287.2, "CCSD(T)": 1287.5, "ZBL": 1407.1, "Kr–C": 1440.1, "Molière": 1721.3}, {"distance_Å": 0.6, "r²SCAN": 711.9, "LDA": 706.4, "PBE0": 711.4, "ωB97M-V": 712.3, "Hartree–Fock": 715.7, "MP2": 711.3, "CCSD(T)": 711.8, "ZBL": 804.8, "Kr–C": 822.3, "Molière": 1042.8}, {"distance_Å": 0.7, "r²SCAN": 428.7, "LDA": 423.9, "PBE0": 428.7, "ωB97M-V": 429.3, "Hartree–Fock": 434.5, "MP2": 428.1, "CCSD(T)": 429.1, "ZBL": 484.9, "Kr–C": 494.3, "Molière": 653.3}, {"distance_Å": 0.8, "r²SCAN": 267.7, "LDA": 263.1, "PBE0": 268.0, "ωB97M-V": 268.4, "Hartree–Fock": 275.6, "MP2": 266.5, "CCSD(T)": 268.3, "ZBL": 303.7, "Kr–C": 308.8, "Molière": 418.8}, {"distance_Å": 0.9, "r²SCAN": 167.8, "LDA": 163.4, "PBE0": 168.2, "ωB97M-V": 168.4, "Hartree–Fock": 176.4, "MP2": 165.8, "CCSD(T)": 168.2, "ZBL": 196.0, "Kr–C": 198.8, "Molière": 272.9}, {"distance_Å": 1.0, "r²SCAN": 105.6, "LDA": 101.5, "PBE0": 106.0, "ωB97M-V": 106.0, "Hartree–Fock": 112.7, "MP2": 103.4, "CCSD(T)": 105.7, "ZBL": 129.6, "Kr–C": 130.9, "Molière": 180.1}, {"distance_Å": 1.1, "r²SCAN": 66.79, "LDA": 63.46, "PBE0": 67.4, "ωB97M-V": 67.26, "Hartree–Fock": 72.19, "MP2": 64.33, "CCSD(T)": 67.07, "ZBL": 87.48, "Kr–C": 87.69, "Molière": 120.1}, {"distance_Å": 1.2, "r²SCAN": 42.02, "LDA": 39.42, "PBE0": 42.53, "ωB97M-V": 42.61, "Hartree–Fock": 46.7, "MP2": 42.27, "CCSD(T)": 42.43, "ZBL": 60.13, "Kr–C": 59.57, "Molière": 80.77}, {"distance_Å": 1.3, "r²SCAN": 26.56, "LDA": 24.04, "PBE0": 27.06, "ωB97M-V": 26.95, "Hartree–Fock": 30.99, "MP2": 26.38, "CCSD(T)": 26.81, "ZBL": 42.02, "Kr–C": 40.9, "Molière": 54.69}, {"distance_Å": 1.4, "r²SCAN": 16.5, "LDA": 14.04, "PBE0": 16.95, "ωB97M-V": 17.06, "Hartree–Fock": 21.02, "MP2": 16.58, "CCSD(T)": 16.7, "ZBL": 29.8, "Kr–C": 28.33, "Molière": 37.25}, {"distance_Å": 1.5, "r²SCAN": 9.647, "LDA": 7.38, "PBE0": 10.16, "ωB97M-V": 10.15, "Hartree–Fock": 14.48, "MP2": 9.553, "CCSD(T)": 9.822, "ZBL": 21.43, "Kr–C": 19.76, "Molière": 25.51}, {"distance_Å": 1.6, "r²SCAN": 5.166, "LDA": 3.062, "PBE0": 5.666, "ωB97M-V": 5.702, "Hartree–Fock": 9.925, "MP2": 6.356, "CCSD(T)": 5.481, "ZBL": 15.61, "Kr–C": 13.86, "Molière": 17.54}, {"distance_Å": 1.8, "r²SCAN": 0.413, "LDA": -1.372, "PBE0": 0.847, "ωB97M-V": 0.898, "Hartree–Fock": 4.314, "MP2": 1.404, "CCSD(T)": 0.642, "ZBL": 8.566, "Kr–C": 6.914, "Molière": 8.39}, {"distance_Å": 2.0, "r²SCAN": -1.418, "LDA": -2.854, "PBE0": -1.083, "ωB97M-V": -1.035, "Hartree–Fock": 1.632, "MP2": -0.588, "CCSD(T)": -1.196, "ZBL": 4.888, "Kr–C": 3.498, "Molière": 4.064}, {"distance_Å": 2.2, "r²SCAN": -1.974, "LDA": -3.083, "PBE0": -1.727, "ωB97M-V": -1.689, "Hartree–Fock": 0.382, "MP2": -1.286, "CCSD(T)": -1.717, "ZBL": 2.879, "Kr–C": 1.79, "Molière": 1.988}], "closest_approach": {"about": "The turning point of a head-on collision with that energy in the centre-of-mass frame, by interpolating each method's energies.", "values": [{"energy_eV": 1, "distance_Å": {"r²SCAN": 1.762, "LDA": 1.67, "PBE0": 1.79, "ωB97M-V": 1.793, "Hartree–Fock": 2.077, "MP2": 1.828, "CCSD(T)": 1.776, "ZBL": 2.629, "Kr–C": 2.376, "Molière": 2.394}, "formulas'_errors_in_%_of_r²SCAN's_distance": {"ZBL": 49.3, "Kr–C": 34.9, "Molière": 35.9}, "of_the_methods_but_Hartree–Fock": {"spread_in_%_of_r²SCAN's_distance": 9.0, "against_ZBL": "all stop the atoms closer together"}}, {"energy_eV": 3, "distance_Å": {"r²SCAN": 1.669, "LDA": 1.602, "PBE0": 1.688, "ωB97M-V": 1.69, "Hartree–Fock": 1.881, "MP2": 1.717, "CCSD(T)": 1.68, "ZBL": 2.184, "Kr–C": 2.046, "Molière": 2.085}, "formulas'_errors_in_%_of_r²SCAN's_distance": {"ZBL": 30.8, "Kr–C": 22.5, "Molière": 24.9}, "of_the_methods_but_Hartree–Fock": {"spread_in_%_of_r²SCAN's_distance": 6.9, "against_ZBL": "all stop the atoms closer together"}}, {"energy_eV": 10, "distance_Å": {"r²SCAN": 1.494, "LDA": 1.455, "PBE0": 1.503, "ωB97M-V": 1.503, "Hartree–Fock": 1.598, "MP2": 1.491, "CCSD(T)": 1.497, "ZBL": 1.747, "Kr–C": 1.693, "Molière": 1.752}, "formulas'_errors_in_%_of_r²SCAN's_distance": {"ZBL": 17.0, "Kr–C": 13.4, "Molière": 17.3}, "of_the_methods_but_Hartree–Fock": {"spread_in_%_of_r²SCAN's_distance": 3.2, "against_ZBL": "all stop the atoms closer together"}}, {"energy_eV": 30, "distance_Å": {"r²SCAN": 1.274, "LDA": 1.256, "PBE0": 1.277, "ωB97M-V": 1.277, "Hartree–Fock": 1.308, "MP2": 1.273, "CCSD(T)": 1.276, "ZBL": 1.398, "Kr–C": 1.384, "Molière": 1.457}, "formulas'_errors_in_%_of_r²SCAN's_distance": {"ZBL": 9.8, "Kr–C": 8.7, "Molière": 14.4}, "of_the_methods_but_Hartree–Fock": {"spread_in_%_of_r²SCAN's_distance": 1.7, "against_ZBL": "all stop the atoms closer together"}}, {"energy_eV": 100, "distance_Å": {"r²SCAN": 1.012, "LDA": 1.003, "PBE0": 1.013, "ωB97M-V": 1.013, "Hartree–Fock": 1.027, "MP2": 1.007, "CCSD(T)": 1.012, "ZBL": 1.065, "Kr–C": 1.067, "Molière": 1.146}, "formulas'_errors_in_%_of_r²SCAN's_distance": {"ZBL": 5.3, "Kr–C": 5.4, "Molière": 13.3}, "of_the_methods_but_Hartree–Fock": {"spread_in_%_of_r²SCAN's_distance": 1.0, "against_ZBL": "all stop the atoms closer together"}}, {"energy_eV": 300, "distance_Å": {"r²SCAN": 0.776, "LDA": 0.772, "PBE0": 0.776, "ωB97M-V": 0.776, "Hartree–Fock": 0.781, "MP2": 0.775, "CCSD(T)": 0.776, "ZBL": 0.803, "Kr–C": 0.806, "Molière": 0.878}, "formulas'_errors_in_%_of_r²SCAN's_distance": {"ZBL": 3.5, "Kr–C": 4.0, "Molière": 13.2}, "of_the_methods_but_Hartree–Fock": {"spread_in_%_of_r²SCAN's_distance": 0.5, "against_ZBL": "all stop the atoms closer together"}}, {"energy_eV": 1000, "distance_Å": {"r²SCAN": 0.541, "LDA": 0.54, "PBE0": 0.54, "ωB97M-V": 0.541, "Hartree–Fock": 0.541, "MP2": 0.54, "CCSD(T)": 0.541, "ZBL": 0.56, "Kr–C": 0.564, "Molière": 0.609}, "formulas'_errors_in_%_of_r²SCAN's_distance": {"ZBL": 3.6, "Kr–C": 4.3, "Molière": 12.6}, "of_the_methods_but_Hartree–Fock": {"spread_in_%_of_r²SCAN's_distance": 0.2, "against_ZBL": "all stop the atoms closer together"}}, {"energy_eV": 3000, "distance_Å": {"r²SCAN": 0.3811, "LDA": 0.3806, "PBE0": 0.381, "ωB97M-V": 0.3811, "Hartree–Fock": 0.3814, "ZBL": 0.3819, "Kr–C": 0.3847, "Molière": 0.4}, "formulas'_errors_in_%_of_r²SCAN's_distance": {"ZBL": 0.2, "Kr–C": 0.9, "Molière": 4.9}, "of_the_methods_but_Hartree–Fock": {"spread_in_%_of_r²SCAN's_distance": 0.1, "against_ZBL": "all stop the atoms closer together"}}]}, "momentum_transfer_cross_section": {"about": "The classical scattering integral of 1 − cos θ over the impact area, at that energy in the centre-of-mass frame, by our own quadrature. A calculated curve counts only where it's positive, so the pair's attraction is left out. The nuclear stopping is the energy that the moving atom loses to one at rest, integrated over the impact area, and so is that area times half its loss in a head-on collision. It's for the elements' mean masses, and leaves out electronic stopping.", "values": [{"energy_eV": 100, "area_Å²": {"r²SCAN": 3.75, "LDA": 3.69, "PBE0": 3.76, "ωB97M-V": 3.76, "Hartree–Fock": 3.85, "MP2": 3.71, "CCSD(T)": 3.76, "ZBL": 4.21, "Kr–C": 4.21, "Molière": 4.79}, "formulas'_errors_in_%_of_r²SCAN's_area": {"ZBL": 12.2, "Kr–C": 12.2, "Molière": 27.7}, "nuclear_stopping": {"Cr on As": {"energy_in_the_laboratory_eV": 169, "eV_Å²": {"r²SCAN": 308.0, "ZBL": 345.0}}, "As on Cr": {"energy_in_the_laboratory_eV": 244, "eV_Å²": {"r²SCAN": 443.0, "ZBL": 497.0}}}}, {"energy_eV": 300, "area_Å²": {"r²SCAN": 2.3, "LDA": 2.28, "PBE0": 2.3, "ωB97M-V": 2.3, "Hartree–Fock": 2.34, "MP2": 2.28, "CCSD(T)": 2.3, "ZBL": 2.46, "Kr–C": 2.49, "Molière": 2.92}, "formulas'_errors_in_%_of_r²SCAN's_area": {"ZBL": 7.2, "Kr–C": 8.2, "Molière": 27.2}, "nuclear_stopping": {"Cr on As": {"energy_in_the_laboratory_eV": 508, "eV_Å²": {"r²SCAN": 565.0, "ZBL": 606.0}}, "As on Cr": {"energy_in_the_laboratory_eV": 732, "eV_Å²": {"r²SCAN": 814.0, "ZBL": 873.0}}}}, {"energy_eV": 1000, "area_Å²": {"r²SCAN": 1.17, "LDA": 1.16, "PBE0": 1.17, "ωB97M-V": 1.17, "Hartree–Fock": 1.17, "MP2": 1.17, "CCSD(T)": 1.17, "ZBL": 1.25, "Kr–C": 1.27, "Molière": 1.5}, "formulas'_errors_in_%_of_r²SCAN's_area": {"ZBL": 7.0, "Kr–C": 8.5, "Molière": 28.3}, "nuclear_stopping": {"Cr on As": {"energy_in_the_laboratory_eV": 1694, "eV_Å²": {"r²SCAN": 958.0, "ZBL": 1030.0}}, "As on Cr": {"energy_in_the_laboratory_eV": 2441, "eV_Å²": {"r²SCAN": 1380.0, "ZBL": 1480.0}}}}, {"energy_eV": 3000, "area_Å²": {"r²SCAN": 0.59, "LDA": 0.588, "PBE0": 0.59, "ωB97M-V": 0.59, "Hartree–Fock": 0.59, "ZBL": 0.612, "Kr–C": 0.621, "Molière": 0.701}, "formulas'_errors_in_%_of_r²SCAN's_area": {"ZBL": 3.6, "Kr–C": 5.3, "Molière": 18.8}, "nuclear_stopping": {"Cr on As": {"energy_in_the_laboratory_eV": 5082, "eV_Å²": {"r²SCAN": 1450.0, "ZBL": 1500.0}}, "As on Cr": {"energy_in_the_laboratory_eV": 7323, "eV_Å²": {"r²SCAN": 2090.0, "ZBL": 2170.0}}}}]}, "electronic_states": {"about": "In r²SCAN. The screening is the energy as a share of the bare nuclei's repulsion. The spin is the excess of electrons with one spin over those with the other, or 2S. Where S² is well over S(S + 1), the determinant mixes several spin states, and its spin needn't be the true ground state's. Other methods' spins are given where their lowest configuration's differs. A dipole is positive if the second atom's end is. The next configuration's energy is over the lowest's, and is given only where one that was run lies within 1 eV. It has to differ in its numbers of σ, π, δ or φ electrons, or of doubly filled orbitals.", "values": [{"distance_Å": 0.25, "screening": 0.185, "electrons": "24 σ, 24 π, 9 δ", "spin": 1, "S²": 0.75, "highest_filled_level_eV": -3.47, "dipole_D": 0.82, "starts_tried": 7}, {"distance_Å": 0.3, "screening": 0.144, "electrons": "25 σ, 24 π, 8 δ", "spin": 1, "S²": 0.75, "highest_filled_level_eV": -3.02, "dipole_D": 1.18, "next_configuration_eV": 0.62, "starts_tried": 8}, {"distance_Å": 0.35, "screening": 0.116, "electrons": "25 σ, 24 π, 8 δ", "spin": 1, "S²": 0.75, "highest_filled_level_eV": -3.13, "dipole_D": 0.9, "starts_tried": 8}, {"distance_Å": 0.4, "screening": 0.0915, "electrons": "25 σ, 24 π, 8 δ", "spin": 1, "S²": 0.76, "highest_filled_level_eV": -4.54, "dipole_D": -1.19, "starts_tried": 5}, {"distance_Å": 0.45, "screening": 0.0713, "electrons": "25 σ, 24 π, 8 δ", "spin": 1, "S²": 0.76, "highest_filled_level_eV": -4.63, "dipole_D": -1.34, "starts_tried": 5}, {"distance_Å": 0.5, "screening": 0.0565, "electrons": "25 σ, 24 π, 8 δ", "spin": 1, "S²": 0.76, "highest_filled_level_eV": -4.57, "dipole_D": -1.21, "starts_tried": 5}, {"distance_Å": 0.6, "screening": 0.0375, "electrons": "25 σ, 24 π, 8 δ", "spin": 1, "S²": 0.75, "highest_filled_level_eV": -4.4, "dipole_D": -0.83, "starts_tried": 6}, {"distance_Å": 0.7, "screening": 0.0263, "electrons": "25 σ, 24 π, 8 δ", "spin": 1, "S²": 0.75, "highest_filled_level_eV": -4.14, "dipole_D": -0.3, "starts_tried": 6}, {"distance_Å": 0.8, "screening": 0.0188, "electrons": "25 σ, 24 π, 8 δ", "spin": 1, "S²": 0.75, "highest_filled_level_eV": -3.8, "dipole_D": 0.52, "next_configuration_eV": 0.74, "starts_tried": 7}, {"distance_Å": 0.9, "screening": 0.0132, "electrons": "25 σ, 24 π, 8 δ", "spin": 1, "S²": 0.75, "highest_filled_level_eV": -3.7, "dipole_D": 0.83, "next_configuration_eV": 0.42, "starts_tried": 15}, {"distance_Å": 1.0, "screening": 0.00926, "electrons": "25 σ, 24 π, 8 δ", "spin": 1, "S²": 0.75, "highest_filled_level_eV": -3.79, "dipole_D": 0.17, "spin_in_other_methods": {"Hartree–Fock": 5}, "next_configuration_eV": 0.45, "starts_tried": 20}, {"distance_Å": 1.1, "screening": 0.00644, "electrons": "26 σ, 24 π, 7 δ", "spin": 1, "S²": 1.3, "highest_filled_level_eV": -3.64, "dipole_D": 0.58, "spin_in_other_methods": {"Hartree–Fock": 5}, "next_configuration_eV": 0.08, "starts_tried": 22}, {"distance_Å": 1.2, "screening": 0.00442, "electrons": "26 σ, 25 π, 6 δ", "spin": 5, "S²": 8.78, "highest_filled_level_eV": -3.95, "dipole_D": 0.53, "spin_in_other_methods": {"LDA": 3, "MP2": 3}, "next_configuration_eV": 0.34, "starts_tried": 34}, {"distance_Å": 1.3, "screening": 0.00303, "electrons": "26 σ, 25 π, 6 δ", "spin": 5, "S²": 8.78, "highest_filled_level_eV": -3.76, "dipole_D": -0.11, "spin_in_other_methods": {"LDA": 3, "ωB97M-V": 3, "MP2": 3, "CCSD(T)": 3}, "next_configuration_eV": 0.31, "starts_tried": 33}, {"distance_Å": 1.4, "screening": 0.00203, "electrons": "27 σ, 24 π, 6 δ", "spin": 3, "S²": 3.81, "highest_filled_level_eV": -3.89, "dipole_D": -0.99, "spin_in_other_methods": {"Hartree–Fock": 5}, "next_configuration_eV": 0.3, "starts_tried": 33}, {"distance_Å": 1.5, "screening": 0.00127, "electrons": "27 σ, 24 π, 6 δ", "spin": 3, "S²": 3.84, "highest_filled_level_eV": -4.41, "dipole_D": -1.72, "spin_in_other_methods": {"Hartree–Fock": 5}, "next_configuration_eV": 0.84, "starts_tried": 25}, {"distance_Å": 1.6, "screening": 0.000725, "electrons": "27 σ, 24 π, 6 δ", "spin": 3, "S²": 3.91, "highest_filled_level_eV": -4.81, "dipole_D": -2.28, "starts_tried": 25}, {"distance_Å": 1.8, "screening": 6.53e-05, "electrons": "27 σ, 24 π, 6 δ", "spin": 3, "S²": 4.22, "highest_filled_level_eV": -5.13, "dipole_D": -3.07, "starts_tried": 25}, {"distance_Å": 2.0, "screening": -0.000249, "electrons": "27 σ, 24 π, 6 δ", "spin": 3, "S²": 4.71, "highest_filled_level_eV": -5.27, "dipole_D": -3.54, "starts_tried": 27}, {"distance_Å": 2.2, "screening": -0.000381, "electrons": "27 σ, 24 π, 6 δ", "spin": 3, "S²": 5.14, "highest_filled_level_eV": -5.28, "dipole_D": -3.75, "next_configuration_eV": 0.82, "starts_tried": 27}]}, "convergence_with_the_basis": [{"distance_Å": 0.4, "r²SCAN_eV": {"double_zeta": 2636.6, "triple_zeta": 2608.6, "quadruple_zeta": 2606.4}, "triple_over_quadruple_in_%": 0.1}, {"distance_Å": 0.8, "r²SCAN_eV": {"double_zeta": 271.4, "triple_zeta": 267.7, "quadruple_zeta": 267.1}, "triple_over_quadruple_in_%": 0.2}, {"distance_Å": 1.3, "r²SCAN_eV": {"double_zeta": 26.61, "triple_zeta": 26.56, "quadruple_zeta": 26.52}, "triple_over_quadruple_in_%": 0.2}, {"distance_Å": 1.6, "r²SCAN_eV": {"double_zeta": 5.065, "triple_zeta": 5.166, "quadruple_zeta": 5.147}, "triple_over_quadruple_in_%": 0.4}], "against_VASP": {"about": "How close VASP's PAW files can come. These are other runs than those above: r²SCAN without spin and with Fermi smearing of 0.3 eV, for the pair and its atoms, so that both codes treat spin and occupations alike. The values are free energies. VASP had its PBE-made files, a cubic box of 11 Å and the stated cutoff. Its error is against PySCF with all electrons, and includes those of its frozen cores, its overlapping spheres, its cutoff and its box, and that of PySCF's basis. The box's reached 3.5% in tests with Cs, at 3 eV. VASP's error is given as a percentage only where the all-electron repulsion is over 3 eV. A null is a run that didn't converge or finish, as VASP's may not where its spheres overlap far.", "values": [{"distance_Å": 0.9, "all_electrons_eV": 162.0, "VASP_eV": {"Cr and As at 400 eV": 61.7, "Cr_pv and As_d at 400 eV": 156.0, "Cr_sv_GW and As_sv_GW at 900 eV": 182.8}, "error_in_%": {"Cr and As at 400 eV": -61.9, "Cr_pv and As_d at 400 eV": -3.7, "Cr_sv_GW and As_sv_GW at 900 eV": 12.8}}, {"distance_Å": 1.0, "all_electrons_eV": 99.78, "VASP_eV": {"Cr and As at 400 eV": 42.46, "Cr_pv and As_d at 400 eV": 83.49, "Cr_sv_GW and As_sv_GW at 900 eV": 102.1}, "error_in_%": {"Cr and As at 400 eV": -57.4, "Cr_pv and As_d at 400 eV": -16.3, "Cr_sv_GW and As_sv_GW at 900 eV": 2.3}}, {"distance_Å": 1.1, "all_electrons_eV": 61.32, "VASP_eV": {"Cr and As at 400 eV": 29.61, "Cr_pv and As_d at 400 eV": 44.78, "Cr_sv_GW and As_sv_GW at 900 eV": 59.65}, "error_in_%": {"Cr and As at 400 eV": -51.7, "Cr_pv and As_d at 400 eV": -27.0, "Cr_sv_GW and As_sv_GW at 900 eV": -2.7}}, {"distance_Å": 1.2, "all_electrons_eV": 37.32, "VASP_eV": {"Cr and As at 400 eV": 20.61, "Cr_pv and As_d at 400 eV": 25.02, "Cr_sv_GW and As_sv_GW at 900 eV": 36.09}, "error_in_%": {"Cr and As at 400 eV": -44.8, "Cr_pv and As_d at 400 eV": -33.0, "Cr_sv_GW and As_sv_GW at 900 eV": -3.3}}, {"distance_Å": 1.3, "all_electrons_eV": 21.99, "VASP_eV": {"Cr and As at 400 eV": 13.74, "Cr_pv and As_d at 400 eV": 14.67, "Cr_sv_GW and As_sv_GW at 900 eV": 21.55}, "error_in_%": {"Cr and As at 400 eV": -37.5, "Cr_pv and As_d at 400 eV": -33.3, "Cr_sv_GW and As_sv_GW at 900 eV": -2.0}}, {"distance_Å": 1.4, "all_electrons_eV": 11.86, "VASP_eV": {"Cr and As at 400 eV": 8.178, "Cr_pv and As_d at 400 eV": 8.457, "Cr_sv_GW and As_sv_GW at 900 eV": 11.79}, "error_in_%": {"Cr and As at 400 eV": -31.1, "Cr_pv and As_d at 400 eV": -28.7, "Cr_sv_GW and As_sv_GW at 900 eV": -0.6}}, {"distance_Å": 1.5, "all_electrons_eV": 5.178, "VASP_eV": {"Cr and As at 400 eV": 3.73, "Cr_pv and As_d at 400 eV": 4.106, "Cr_sv_GW and As_sv_GW at 900 eV": 5.207}, "error_in_%": {"Cr and As at 400 eV": -28.0, "Cr_pv and As_d at 400 eV": -20.7, "Cr_sv_GW and As_sv_GW at 900 eV": 0.6}}, {"distance_Å": 1.6, "all_electrons_eV": 0.846, "VASP_eV": {"Cr and As at 400 eV": 0.354, "Cr_pv and As_d at 400 eV": 0.802, "Cr_sv_GW and As_sv_GW at 900 eV": 0.89}}, {"distance_Å": 1.8, "all_electrons_eV": -3.53, "VASP_eV": {"Cr and As at 400 eV": -3.579, "Cr_pv and As_d at 400 eV": -3.327, "Cr_sv_GW and As_sv_GW at 900 eV": -3.493}}, {"distance_Å": 2.0, "all_electrons_eV": -4.84, "VASP_eV": {"Cr and As at 400 eV": -4.865, "Cr_pv and As_d at 400 eV": -4.744, "Cr_sv_GW and As_sv_GW at 900 eV": -4.801}}, {"distance_Å": 2.2, "all_electrons_eV": -4.793, "VASP_eV": {"Cr and As at 400 eV": -4.806, "Cr_pv and As_d at 400 eV": -4.726, "Cr_sv_GW and As_sv_GW at 900 eV": -4.756}}]}, "notes_on_the_results": {"doubts": ["At 1.4 Å a coupled-cluster amplitude is over 0.25, so one determinant describes the pair poorly, and MP2 and CCSD(T) are less sure there."]}, "run_times": ["a free atom's levels in PySCF, in r²SCAN and then Hartree–Fock, to choose its frozen core, 2 runs (1 atoms): 3 to 7 s each on 16 vCPUs (AMD EPYC, Intel Xeon).", "all-electron runs of a free atom in PySCF: a search of its configurations in r²SCAN, and then LDA, PBE0, ωB97M-V, Hartree–Fock, MP2 and CCSD(T), 2 runs (1 atoms): 27 to 36 s each on 16 vCPUs (AMD EPYC, Intel Xeon).", "all-electron runs of the pair at each distance in PySCF: a search of its configurations in r²SCAN, and then LDA, PBE0, ωB97M-V, Hartree–Fock, MP2 and CCSD(T) (2 atoms): 3,064 s on 32 vCPUs (AMD EPYC).", "a search of the pair's configurations, in all-electron Hartree–Fock in PySCF (2 atoms): 917 s on 16 vCPUs (AMD EPYC).", "all-electron runs of a free atom in PySCF, from each high-spin filling of its s and d orbitals: r²SCAN, LDA, PBE0, ωB97M-V, Hartree–Fock, MP2 and CCSD(T) (1 atoms): 90 s on 16 vCPUs (AMD EPYC).", "all-electron r²SCAN single points without spin in PySCF, of the pair and its atoms (2 atoms): 208 s on 16 vCPUs (Intel Xeon)."]}